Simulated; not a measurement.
{"formula": "CuAl2Se4", "space_group": "I-42m", "property": "orbital make-up of the electronic states", "method": {"name": "r²SCAN, with Löwdin's projections of the states", "program": "our DFT code", "known_error": "In our tests on 61 crystals, our DFT code and VASP agreed within 0.05 eV on a centre and 1 point on a share nine times in ten, but another choice of orbitals often changes a share by 10 to 60% of itself, and typically moves a centre by 0.1 eV, or by 0.3 for an early metal's d and 0.7 for a metal's p."}, "notes": ["Our DFT code projects the states on free atoms' orbitals, made orthogonal by Löwdin's method, and our own script averages over energy, so counts and shares are approximate.", "A shell's centre is the mean energy of the middle 80% of its filled states, over all its element's atoms, and its marks are the means around their 10% and 90% points. Its count includes its share of the bonds, so a formally empty shell has one too.", "Energies are from the Fermi level, and states are counted down to −12 eV, or −17 for Al 3p and Se 4p. A shell may have gaps between its marks, so its centre is a mean and needn't be a level. Weight in a distant band can pull a mark far out, and the centre too.", "Densities of states are of both spins, and are converged to about 5%, except beside narrow peaks and in dips. Those at the Fermi level are averaged over about 0.1 eV, so beside a steep edge they take in its tail.", "The rest of the states lies in shells that aren't named, such as most elements' outer s, or in no orbital, as between the atoms. Most metals' empty p shells aren't projected on, so their neighbours' counts and shares take in part of that weight.", "These states are calculated without spin–orbit coupling, which would split Se 4p."], "structure": {"cell": {"a": 5.301, "c": 11.65}, "sites": [["Cu", "2a", 0, 0, 0], ["Al", "4d", 0, 0.5, 0.25], ["Se", "8i", 0.239, 0.239, 0.3784]], "relaxed_in": "r²SCAN", "starting_structure": "a calculated one from the Alexandria database"}, "values": {"filled_shells": {"Cu 3d": {"electrons_per_atom": 9.6, "centre_eV": -1.91, "lower_mark_eV": -3.2, "upper_mark_eV": -0.6}, "Al 3p": {"electrons_per_atom": 1.7, "centre_eV": null, "lower_mark_eV": null, "upper_mark_eV": -1.6}, "Se 4p": {"electrons_per_atom": 4.6, "centre_eV": -2.75, "lower_mark_eV": -5.2, "upper_mark_eV": -0.6}}, "states_at_the_fermi_level_per_eV_per_atom": 0.59, "mean_states_per_eV_per_atom_in_ranges_from_the_fermi_level": {"−1.5 to 0 eV": 0.79, "−0.3 to 0 eV": 0.68, "0 to 0.3 eV": 0.48, "0 to 1.5 eV": 0.095}, "shares_at_the_fermi_level_percent": {"Se 4p": 72, "Cu 3d": 24, "Al 3p": 2, "the rest": 3}, "states_at_the_fermi_level_per_eV_per_atom_of_its_element": {"Cu 3d": 0.98, "Al 3p": 0.036, "Se 4p": 0.74}}, "ground_state": {"method": "r²SCAN", "program": "our DFT code", "energy_above_hull_meV_per_atom": 40, "magnetic_order": "none"}, "notes_on_the_results": {"notes": ["Part of Al 3p lies far down, among the s bands, which pull its lower mark down to −13.1 eV, and can pull its centre too, which comes out at −5.99 eV, so neither is given as a value.", "Within 1.5 eV of the Fermi level the density of states, per eV and atom and averaged over about 0.1 eV, is highest (1.45) at −1.45 eV. It stays above half of that from −2.08 to −1.18 eV, which reaches beyond those 1.5 eV. Within 1.5 eV of the Fermi level it is lowest (0.000) at the upper end of that range."]}, "run_times": {"this_property": ["Our DFT code, r²SCAN single point with density of states (7 atoms, 8×8×8 k-mesh, 14×14×14 k-mesh for the density of states): 23 s on 16 vCPUs (AMD EPYC)."]}}